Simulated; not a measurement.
{"formula": "Au5GeBi2", "space_group": "Cm", "property": "relaxed structure and formation energy", "method": {"name": "r²SCAN", "program": "dft", "known_error": "On compounds other than oxides and halides in our tests, it missed measured formation enthalpies by 0.06 eV per atom and volumes by 1.6% on average. Its competing phases and elements may have used any of our builds. Put on one zero, their energies agreed within 0.13 meV per atom in nine of ten, but about one magnetic run in fifty ended in another state."}, "notes": ["The values with spin–orbit coupling rest on a further run, with no atom moved. All the others leave it out. In our tests on four compounds of Pb, formation energies lay 0.12 eV per atom below measured enthalpies on average without the coupling, and 0.03 below with it.", "The hull is built from a list of measured and predicted phases of these elements, in the same method. Most of those were relaxed by a learned potential and then loosely by DFT, which in a few left the potential's cell as it was.", "In our tests the cohesive energies of 22 transition metals missed by 0.4 eV per atom on average, and a compound carries its elements' errors in proportion.", "Without spin–orbit coupling, which lowers free atoms of Tl, Pb, Bi and Po, the cohesive energy is too high.", "The states at the Fermi level are averaged over about 0.1 eV.", "A label such as Au1 counts that element's sites, in the structure's order.", "The formation energy is relative to fcc Au, diamond Ge and rhombohedral Bi.", "Our list of phases has no other structure of this formula, so none was compared."], "structure": {"cell": {"a": 6.808, "b": 8.974, "c": 5.944, "beta": 109.95}, "sites": [["Au", "2a", 0, 0, 0], ["Au", "2a", 0.2116, 0, 0.5971], ["Au", "2a", 0.4469, 0, 0.2681], ["Au", "4b", 0.2477, 0.239, 0.9449], ["Ge", "2a", 0.586, 0, 0.9132], ["Bi", "4b", 0.3228, 0.3029, 0.4603]], "relaxed_in": "r²SCAN", "before_relaxation": {"source": "a calculated one from the Alexandria database", "space_group": "Cm", "cell": {"a": 6.964, "b": 9.139, "c": 5.893, "beta": 111.45}, "sites": [["Au", "2a", 0, 0, 0], ["Au", "2a", 0.2031, 0, 0.5637], ["Au", "2a", 0.4506, 0, 0.2545], ["Au", "4b", 0.2426, 0.2361, 0.9158], ["Ge", "2a", 0.585, 0, 0.8912], ["Bi", "4b", 0.3261, 0.3022, 0.4423]]}}, "values": {"formation_energy_eV_per_atom": 0.058, "energy_above_hull_meV_per_atom": 64, "cohesive_energy_eV_per_atom": 3.14, "band_gap_eV": 0.0, "states_at_fermi_level_per_eV_per_atom": 0.31, "unenhanced_sommerfeld_coefficient_mJ_per_K2_per_mol_of_atoms": 0.74, "density_g_per_cm3": 14.36, "volume_Å3_per_atom": 21.33, "magnetic_order": "none", "formation_energy_with_spin_orbit_eV_per_atom": 0.088, "band_gap_with_spin_orbit_eV": 0.0, "states_at_fermi_level_with_spin_orbit_per_eV_per_atom": 0.33, "dimensions_of_bonding": 3, "is_polar": true, "nearest_neighbours_Å": {"Au–Ge": 2.57, "Au–Bi": 2.98}, "neighbours": {"Au1": "1 Ge at 2.69 Å, 7 Au at 2.82 to 3.34 Å and 2 Bi at 3.50 Å", "Au2": "1 Ge at 2.60 Å, 5 Au at 2.92 to 3.34 Å and 4 Bi (2 at 3.01 and 2 at 3.05 Å)", "Au3": "1 Ge at 2.59 Å, 4 Au (2 at 2.89, 1 at 2.91 and 1 at 2.92 Å) and 4 Bi (2 at 3.00 and 2 at 3.17 Å)", "Au4": "2 Ge at 2.57 and 3.20 Å, 4 Au at 2.82 to 2.93 Å and 3 Bi (1 at 2.98, 1 at 3.15 and 1 at 3.33 Å)", "Ge": "7 Au (5 at 2.57 to 2.69 and 2 at 3.20 Å)", "Bi": "8 Au at 2.98 to 3.50 Å and 3 Bi (2 at 3.53 and 1 at 3.54 Å)"}, "shortest_distances_of_other_pairs_Å": {"Ge–Bi": 3.57}, "lowest_mixture_of_other_formulas": [{"formula": "AuBi", "space_group": "P6_3/mmc", "share_of_atoms": 0.5, "formation_energy_eV_per_atom": -0.012, "structure_is_from": "Alexandria"}, {"formula": "Au", "share_of_atoms": 0.375}, {"formula": "Ge", "share_of_atoms": 0.125}], "energy_above_that_mixture_meV_per_atom": 64}, "notes_on_the_results": {"notes": ["DFT reaches this structure both by itself and after a learned potential has taken the relaxation's first steps. No distortion of lower symmetry was looked for, except any that an order of spins or orbitals brings, so the crystal may be unstable against one.", "No lower state came from starting with parallel spins."]}, "run_times": {"relaxation_and_ground_state": ["The learned potential PET-MAD, first guess at the structure, which DFT may not use (8 atoms): 10 s on 4 vCPUs (Intel Xeon).", "r²SCAN single point, 5 runs (8 atoms): from 14 s (200 k-points, light settings) to 35 s (200 k-points, spin-polarised, light settings) on 4 vCPUs (AMD EPYC), summing to 2.0 min.", "r²SCAN single point (8 atoms, 567 k-points): 17 s on 16 vCPUs (AMD EPYC).", "r²SCAN relaxation, 2 runs (8 atoms): 19 s (245 k-points, 6 steps) and 31 s (567 k-points, 7 steps) on 16 vCPUs (AMD EPYC).", "r²SCAN relaxation (8 atoms, 84 k-points, 4 steps): 22 s on 4 vCPUs (AMD EPYC).", "r²SCAN single point with band energies (8 atoms, 294 k-points, bands at 374 k-points): 24 s on 16 vCPUs (AMD EPYC).", "r²SCAN single point with density of states (8 atoms, 5×5×5 k-mesh, 10×10×10 k-mesh for the density of states): 16 s on 16 vCPUs (AMD EPYC).", "r²SCAN+SOC single point with density of states (8 atoms, 5×5×5 k-mesh, 10×10×10 k-mesh for the density of states): 53 s on 16 vCPUs (AMD EPYC).", "Together these used 53 vCPU-minutes."]}}